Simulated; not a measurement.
{"formula": "HfTaIr2", "space_group": "P4/mmm", "property": "Bader charges", "method": {"name": "r²SCAN, with Bader's analysis of the density", "program": "our DFT code", "known_error": "In our tests on over 100 crystals, our DFT code's and VASP's mean charges of an element differed by 0.01 e in the median, and by about 0.3 e at most, in perchlorates, where our DFT code's match a calculation with all the electrons."}, "notes": ["A Bader charge is not an oxidation state: in a salt it's usually smaller, and in an alloy it also counts how the atoms share the space.", "Our own script averages the atoms' charges, and gives any maximum of the density on a bond between two like atoms of a non-metal or metalloid to those atoms.", "Electrons between the atoms, as in an electride, count as an atom's unless the density has a maximum there.", "The values leave out spin–orbit coupling."], "structure": {"cell": {"a": 2.969, "c": 7.503}, "sites": [["Hf", "1a", 0, 0, 0], ["Ta", "1b", 0, 0, 0.5], ["Ir", "2h", 0.5, 0.5, 0.2585]], "relaxed_in": "r²SCAN", "starting_structure": "a calculated one from the Alexandria database"}, "values": {"mean_charges_e": {"Hf": 1.65, "Ta": 1.4, "Ir": -1.53}, "mean_basin_volumes_Å3": {"Hf": 12.4, "Ta": 12.7, "Ir": 20.5}}, "ground_state": {"method": "r²SCAN", "program": "our DFT code", "energy_above_hull_meV_per_atom": 90, "magnetic_order": "none"}, "run_times": {"this_property": ["Our DFT code, r²SCAN single point with Bader charges (4 atoms, 3,072 k-points): 29 s on 4 vCPUs (Intel Xeon)."]}}